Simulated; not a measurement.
{"formula": "Mg4Rh7Sb6", "space_group": "Im-3m", "property": "optical response and colour of a metal", "method": {"name": "r²SCAN", "program": "dft", "known_error": "In our tests on 21 metals, its reflectance near 633 nm missed the measured one by 4 percentage points in the median, but by 19 to 28 in copper, TiN and AuAl₂, and in an earlier test by 38 in VN."}, "notes": ["The spectrum is that of independent particles, without local fields or spin–orbit coupling. The free electrons' damping isn't calculated, but taken as 0.1 eV. The transitions between bands are smeared by 0.1 eV, and their lifetimes, which would smooth peaks and dips, are left out.", "A reflectance is a flat surface's at normal incidence, and the colour is that of its mirror reflection in daylight. They and ε are means over polarisations. The film is free-standing and has that mean ε, and the sunlight is AM1.5G. The sphere is far smaller than the wavelength, and a value for a range is a mean over photon energy.", "The lowest plasmon is taken as the first energy at which ε₁ rises through zero with an ε₂ under 2, or under 5 if that zero is sharp. The strongest peak of energy loss can lie far higher. Over 8 eV ε₁ often grazes zero, so the plasmon can be many eV wide, and another zero could have counted. Its energy hasn't been tested against measurement."], "values": {"unscreened_plasma_energy_of_free_electrons_eV": 2.47, "lowest_plasmon_eV": 18.09, "interband_onset_eV": null, "reflectance_percent": {"450 nm": 51, "550 nm": 55, "633 nm": 55, "650 nm": 55}, "permittivity_at_633_nm": {"ε1": 3.7, "ε2": 25}, "interband_ε2": {"0.5 eV": 27, "0.75 eV": 31, "1 eV": 29, "1.25 eV": 24, "1.5 eV": 23, "2 eV": 25, "3 eV": 12, "5 eV": 9.4}, "colour_CIELAB": {"L*": 79, "a*": -1, "b*": 3, "C*": 3}, "sunlight_absorbed_by_an_opaque_piece_percent": 46, "daylight_through_a_10_nm_film_percent": 20, "absorption_of_a_small_sphere_in_water_um2_per_um3": {"400 to 700 nm": 15, "700 to 1350 nm": 4.2}, "mean_interband_ε2_from_800_to_2500_nm": 26}, "structure": {"cell": {"a": 8.503}, "sites": [["Mg", "8c", 0.25, 0.25, 0.25], ["Rh", "2a", 0, 0, 0], ["Rh", "12d", 0.25, 0, 0.5], ["Sb", "12e", 0.3135, 0, 0]], "relaxed_in": "r²SCAN", "starting_structure": "a guess, made by putting other elements into another crystal's structure, and relaxing or resizing it with learned potentials"}, "ground_state": {"method": "r²SCAN", "program": "dft", "energy_above_hull_meV_per_atom": 36, "magnetic_order": "none"}, "notes_on_the_results": {"notes": ["The mean ε₁ first rises through zero at 0.50 eV, but with an ε₂ of 32 that is too damped to count as a plasmon. The lowest zero that is sharp, or has little loss, is the plasmon at 18.09 eV.", "Up to 8 eV, the mean ε₂ of the transitions between bands has a local peak of 29 at 1.8 eV. It is already over 1 at 0.3 eV, the lowest energy that is looked at, so no onset is given. A clear window, in which it stays under 1 just above the plasmon, is looked for only where the plasmon lies under 5 eV.", "The absorption of a small sphere of it in water has no strong, clear peak between 0.5 and 5 eV, but rises to 44 μm² per μm³ by 5 eV. The sphere's plasmon needs ε₁ near −3.5 and a small ε₂."]}, "run_times": {"this_property": ["r²SCAN single point with independent-particle optics (17 atoms, 6×6×6 k-mesh, 250 bands, k·p interpolation between the k-points): 91 s on 4 vCPUs (Intel Xeon)."]}}